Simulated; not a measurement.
{"formula": "NbB", "space_group": "Cmcm", "property": "sound speeds, the Debye temperature, and rough estimates of the thermal conductivity", "method": {"name": "Christoffel's equation for sound, starting from the crystal as relaxed in RPBE", "program": "dft", "run_in": "RPBE", "by_quantity": ["Debye temperature, longitudinal speed of sound, transverse speed of sound: RPBE, from the elastic constants"], "in_general": "The elastic constants, from strained cells in the ground state's own method, give the speeds and the Debye temperature. Cahill's model gives the conductivity of a glass, and Slack's formula a rough one for the crystal, with no scattering calculated and the anharmonicity guessed from Poisson's ratio. In our test on 51 measured crystals, with r²SCAN's elastic constants, Slack's was typically off by a factor of 2.6, either way. The ground state's own program gives the stresses. Our own scripts fit the elastic constants to them, and apply the published formulas."}, "structure": {"cell": {"a": 3.319, "b": 8.797, "c": 3.186}, "sites": [["Nb", "4c", 0, 0.1451, 0.25], ["B", "4c", 0, 0.4417, 0.25]], "relaxed_in": "RPBE", "starting_structure": "a measured one from the Crystallography Open Database"}, "values": {"longitudinal_sound_speed_of_a_polycrystal_in_km/s": 8.33, "shear_sound_speed_of_a_polycrystal_in_km/s": 5.13, "Debye_mean_of_the_sound_speeds_in_km/s": 5.65, "highest_sound_speed_in_any_direction_in_km/s": 8.7, "lowest_sound_speed_in_any_direction_in_km/s": 4.71, "acoustic_impedance_of_a_polycrystal_in_MRayl": 61.7, "Debye_temperature_from_the_elastic_constants_in_K": 743, "least_lattice_thermal_conductivity_at_300_K_by_Cahill's_model_in_W/(m_K)": 1.47, "lattice_thermal_conductivity_at_300_K_by_Slack's_formula_in_W/(m_K)": null}, "notes_on_the_results": {"notes": ["Sound, from the elastic constants by the DFT code's RPBE: in a polycrystal 8.33 km/s lengthwise and 5.13 in shear, from a bulk modulus of 254 GPa, a shear modulus of 195 GPa and a density of 7.41 g/cm³. Its acoustic impedance is 61.7 MRayl.", "The three waves' speeds in km/s are 7.92, 5.64 and 5.26 along a; 8.20, 5.26 and 5.01 along b; 8.32, 5.64 and 5.01 along c. Over all directions they range from 4.71 to 8.70.", "Debye temperature: 743 K, from a mean speed of 5.65 km/s, which is over the single crystal's directions and weights the slowest waves most.", "Cahill's model gives 1.47 W/(m K) at 300 K for the conductivity that its lattice would have as a glass, which is roughly the least that it could have.", "In RPBE it is a metal, whose electrons carry and scatter heat, so Slack's estimate is left out."]}, "run_times": {"this_calculation": ["RPBE relaxation in a fixed cell for the elastic constants, 6 runs (4 atoms, 11,132 k-points): from 18 s to 59 s (both of those: 4 steps) on 16 vCPUs, summing to 3.8 min."]}}